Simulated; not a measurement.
{"formula": "GeV2I6", "space_group": "C2/m", "property": "orbital make-up of the electronic states", "method": {"name": "r²SCAN+U+rVV10 (U = 1 eV on V), with Löwdin's projections of the states", "program": "our DFT code", "known_error": "In our tests on eleven compounds of Cr to Ni, VASP's U, which acts on other orbitals than our DFT code's, gave the d states 1 to 9 points more of the valence edge, in one made the lowest empty state another band's, and moved the d states' centre up by up to 0.4 eV and the anion's p down by up to 0.6 in the five where those were compared, while another choice of orbitals often changes a share by 10 to 60% of itself."}, "notes": ["Our DFT code projects the states on free atoms' orbitals, made orthogonal by Löwdin's method, and our own script averages over energy, so counts and shares are approximate.", "A shell's centre is the mean energy of the middle 80% of its filled states, over all its element's atoms, and its marks are the means around their 10% and 90% points. Its count includes its share of the bonds, so a formally empty shell has one too.", "Energies are from the valence-band top, and states are counted down to −17 eV. A shell may have gaps between its marks, so its centre is a mean and needn't be a level. Weight in a distant band can pull a mark far out, and the centre too.", "The U lowers the filled states of the shell that it acts on and raises the empty ones, so these figures depend on its size.", "The shares of the highest filled and the lowest empty state are means over any states that are degenerate with them. Those within 0.3 eV can differ, since a flatter band nearby can outweigh that state.", "The rest of the states lies in shells that aren't named, such as most elements' outer s, or in no orbital, as between the atoms. Most metals' empty p shells aren't projected on, so their neighbours' counts and shares take in part of that weight.", "These states are calculated without spin–orbit coupling, which would split I 5p.", "The remaining notes are on the crystal's structure and ground state.", "In our tests on five chlorides and bromides, the gap in r²SCAN with a U was up to 1.5 eV too narrow.", "r²SCAN+U+rVV10 can choose the wrong magnetic order, or give one to a crystal that really has none."], "caution": "The crystal's structure or ground state is in some doubt; see the notes after the results.", "values": {"filled_shells": {"Ge 4s": {"electrons_per_atom": 2.0, "centre_eV": -6.94, "lower_mark_eV": -10.1, "upper_mark_eV": -0.9}, "Ge 4p": {"electrons_per_atom": 1.9, "centre_eV": null, "lower_mark_eV": null, "upper_mark_eV": -2.3}, "V 3d": {"electrons_per_atom": 3.7, "centre_eV": -1.22, "lower_mark_eV": -3.2, "upper_mark_eV": -0.5}, "I 5p": {"electrons_per_atom": 5.3, "centre_eV": -2.8, "lower_mark_eV": -4.4, "upper_mark_eV": -1.4}}, "shares_within_0.3_eV_of_the_valence_band_top_percent": {"V 3d": 45, "I 5p": 44, "Ge 4s": 9, "Ge 4p": 1, "the rest": 1}, "shares_within_0.3_eV_of_the_conduction_band_bottom_percent": {"V 3d": 61, "I 5p": 16, "Ge 4p": 16, "the rest": 7}, "shares_of_the_highest_filled_state_percent": {"I 5p": 54, "V 3d": 33, "Ge 4s": 13, "the rest": 1}, "shares_of_the_lowest_empty_state_percent": {"Ge 4p": 66, "I 5p": 16, "V 3d": 4, "the rest": 14}, "other_spins_edge_below_the_valence_band_top_eV": 0.6, "other_spins_edge_above_the_conduction_band_bottom_eV": 0.09, "top_and_bottom_have_opposite_spins": false}, "structure": {"cell": {"a": 15.392, "b": 4.137, "c": 9.883, "beta": 105.52}, "sites": [["Ge", "2a", 0, 0, 0], ["V", "4i", 0.3328, 0, 0.6655], ["I", "4i", 0.0341, 0, 0.3113], ["I", "4i", 0.3006, 0, 0.3661], ["I", "4i", 0.3565, 0, 0.9641]], "relaxed_in": "r²SCAN+U+rVV10 (U = 1 eV on V)", "starting_structure": "a calculated one from the Alexandria database"}, "ground_state": {"method": "r²SCAN+U+rVV10", "program": "our DFT code", "energy_above_hull_meV_per_atom": 5, "magnetic_order": "ferromagnetic", "kind_of_order_is_decided_in_this_method": false}, "notes_on_the_results": {"notes": ["Part of Ge 4p lies far down, among the s bands, which pull its lower mark down to −12.1 eV, and can pull its centre too, which comes out at −4.44 eV, so neither is given as a value.", "The remaining notes are on the crystal's structure and ground state.", "The magnetic order is undecided, since the lowest states are too close to rank with confidence.", "The gap depends on the order: in r²SCAN+U+rVV10 and on the same k-points, another state, with opposed spins and no net moment, has a gap that is 0.14 eV wider."]}, "run_times": {"this_property": ["Our DFT code, r²SCAN+U+rVV10 single point with density of states (9 atoms, 147 k-points, 1,176-point k-mesh for the density of states, spin-polarised): 2.5 min on 16 vCPUs (Intel Xeon)."]}}